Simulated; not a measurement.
{"formula": "MgPtIrO6", "space_group": "P-31c", "property": "refractive index and optical absorption", "method": {"name": "r²SCAN by independent particles, moved to HSE06's gap, without excitons, local fields, phonons or spin–orbit coupling", "program": "dft", "known_error": "We have no test on magnets, and in our tests on 54 other crystals with direct gaps over 1.2 eV, it missed the refractive index measured below the gap by 3% on average."}, "notes": ["Spin–orbit coupling, which is left out, may change the gap and this spectrum.", "The onsets share the error of HSE06's gap. In our one test on a magnet of a 4d or 5d metal HSE06's gap was about 2 eV wider than the measured one, and in 44 magnetic insulators of 3d metals it missed by 0.7 eV on average.", "The remaining notes are on the crystal's structure and ground state.", "The ground state's band edges weren't searched for again with spin–orbit coupling, so its gap with that may be too wide. The ground state's two gaps alone don't show whether spin–orbit coupling has inverted the bands.", "With spin–orbit coupling a gap in r²SCAN is usually too narrow, unless the bands are inverted, so it needn't be nearer the real one than the gap without.", "The magnetic orders were compared without spin–orbit coupling, which is strong on Ir, and can change which is lowest.", "r²SCAN can choose the wrong magnetic order, or give one to a crystal that really has none."], "caution": "Some of these results are doubtful; see the notes after them.", "structure": {"cell": {"a": 5.107, "c": 8.853}, "sites": [["Mg", "2b", 0, 0, 0], ["Pt", "2c", "1/3", "2/3", 0.25], ["Ir", "2d", "2/3", "1/3", 0.25], ["O", "12i", 0.009, 0.3536, 0.6313]], "relaxed_in": "r²SCAN", "starting_structure": "a calculated one from the Alexandria database"}, "values": {"refractive_index_at_long_wavelengths": 3.21, "electronic_permittivity": 10.3, "refractive_index_at_589_nm": 2.24, "refractive_index_at_589_nm_by_polarisation": {"across c": 2.61, "along c": 1.41}, "birefringence_at_long_wavelengths": 0.269, "birefringence_at_589_nm": 1.123, "abbe_number": null, "onset_of_direct_absorption_at_1_per_μm_eV": 1.29, "onset_above_band_gap_eV": 0.04, "onset_of_direct_absorption_at_10_per_μm_eV": 1.37, "direct_absorption_at_589_nm_per_μm": 46, "efficiency_of_an_ideal_solar_cell_0.5_μm_thick_by_direct_absorption_percent": 31.5}, "ground_state": {"method": "r²SCAN", "program": "dft", "energy_above_hull_meV_per_atom": 75, "magnetic_order": "antiferromagnetic", "kind_of_order_is_decided_in_this_method": false}, "notes_on_the_results": {"notes": ["Every transition is moved up by 0.87 eV, which makes the least direct gap 1.29 eV, as in HSE06. The band gap in HSE06 is 1.25 eV, and without phonons nothing is absorbed between the two.", "The transition across r²SCAN's least direct gap is weak: its Kane energy 2|p|²/m is 0.05 eV, as a mean over polarisations (0.07 across c and 0.01 along c). No transition at that point up to 3.0 eV higher has a mean Kane energy of 1 eV. But absorption is strong just above that gap, so the transition across the least direct gap doesn't describe the edge.", "The polarisations' onsets lie close together: their spread, from where one reaches 1 per μm to where all do, is 0.02 eV.", "Up to 8 eV, the mean ε₂, smoothed by 0.1 eV, has 5 peaks, of which the lowest in energy and the most prominent are 15 at 1.6 eV, 3.7 at 3.1 eV, 4.9 at 4.2 eV and 7.7 at 6.6 eV.", "Light of 589 nm lies above the direct gap, so the index there is the real part of a complex one, which we haven't tested and which can change fast with the wavelength. The mean index doesn't rise from 656 nm to 486, where it is 3.22 and 1.53, so it has no Abbe number.", "Sunlight (AM1.5G) offers 37.6 mA/cm² above the band gap of 1.25 eV, of which a film 500 nm thick on a mirror, with no reflection at its front, absorbs 35.9. With only the radiative loss of a perfect absorber with that gap, a film's efficiency would be 31.5%. That is as uncertain as the absorption near the edge.", "The shift exceeds the gap that it corrects, so the strength of the absorption near the edge is uncertain. Where that absorption is strong, the index is uncertain too, even at long wavelengths. In a magnet one shift for all transitions is crude, and those within an ion's own shell, which colour many such crystals, are missing. Its magnetic order, with its orbitals, has less symmetry than the given structure, and so adds to any difference between polarisations. Domains, or warmth, would average that part out. If p, d or f levels of Pt and Ir form a band edge, spin–orbit coupling mixes them, which can brighten a weak or forbidden transition, though not one that parity forbids.", "The order of its spins splits polarisations that the given structure makes alike, so the spread of the onsets is unsure, and the birefringence may owe something to that order.", "HSE06 can hold up moments and open a false gap in a compound of a 4d or 5d metal that is really a metal, as many ruthenates and molybdates are.", "The remaining notes are on the crystal's structure and ground state.", "The magnetic order is undecided, since the states that were compared may fill their orbitals differently.", "In its magnetic order, a distortion strains the crystal by up to 0.3%, which is averaged out in the structure that is given.", "Without a U, the gap in r²SCAN of a compound with moments on an open d shell can be several times too narrow."]}, "run_times": {"this_property": ["HSE06 single point with band energies (36 atoms, 16 k-points, bands at 7 k-points, spin-polarised): 1.9 min on 16 vCPUs (AMD EPYC).", "r²SCAN single point with independent-particle optics (36 atoms, 300 k-points, 295 bands, k·p interpolation between the k-points, spin-polarised): 4.9 min on 16 vCPUs (AMD EPYC).", "r²SCAN single point with independent-particle optics (36 atoms, 300 k-points, 1 k-point for the optics, 81 empty bands, spin-polarised): 2.0 min on 16 vCPUs (AMD EPYC).", "Together these used 2.4 vCPU-hours."]}}